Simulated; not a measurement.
{"formula": "MgRhIr2B", "space_group": "P4/mmm", "property": "plasma frequency and Fermi velocity", "method": {"name": "r²SCAN", "program": "The DFT code and BoltzTraP2 26.3.1", "known_error": "In our tests on 28 metals, its plasma frequencies missed the measured ones by 13% in the median and were mostly too high, most of all in the magnets Fe and FeSn, at 1.7 and 2.6 times the measured."}, "notes": ["BoltzTraP2 interpolated the bands from 1764 irreducible k-points. The sums over the Fermi surface are at 300 K, without spin–orbit coupling. The plasma frequency is Drude's, unscreened. All electrons are taken to have one mean free path λ, which isn't calculated. Correlations that make electrons heavier are left out."], "structure": {"cell": {"a": 4.082, "c": 4.078}, "sites": [["Mg", "1a", 0, 0, 0], ["Rh", "1c", 0.5, 0.5, 0], ["Ir", "2e", 0, 0.5, 0.5], ["B", "1d", 0.5, 0.5, 0.5]], "relaxed_in": "r²SCAN", "starting_structure": "a calculated one from the Alexandria database"}, "values": {"plasma_frequency_eV": 4.58, "rms_fermi_velocity_1e5_m_per_s": 5.23, "resistivity_times_mean_free_path_1e-16_ohm_m2": 12.5, "lowest_plasma_frequency_eV": 4.53, "highest_plasma_frequency_eV": 4.67, "resistivity_times_mean_free_path_along_best_axis_1e-16_ohm_m2": 12.2, "resistivity_times_mean_free_path_along_worst_axis_1e-16_ohm_m2": 12.7}, "ground_state": {"method": "r²SCAN", "program": "dft", "energy_above_hull_meV_per_atom": 85, "magnetic_order": "none"}, "notes_on_the_results": {"notes": ["The plasma frequency is 4.53 eV in the ab plane and 4.67 along c, with a root mean square of 4.58. On their own k-mesh, these sums have 0.40 states per eV and atom at the Fermi level.", "The resistivity times λ is 12.7 × 10⁻¹⁶ Ω m² in the ab plane and 12.2 along c, with a harmonic mean of 12.5."]}, "run_times": {"this_property": ["r²SCAN single point with band energies, 5 runs (5 atoms, 640 k-points): from 8 s (bands at 115 k-points) to 12 s (bands at 320 k-points) on 4 vCPUs (AMD EPYC), summing to 53 s.", "r²SCAN single point with band energies, 2 runs (5 atoms, 640 k-points): 7 s (bands at 1,764 k-points) and 8 s (bands at 693 k-points) on 16 vCPUs (AMD EPYC).", "BoltzTraP2, band interpolation and Boltzmann transport, 4 runs (5 atoms, 4 bands): from 4 s (115 irreducible k-points) to 24 s (1,764 irreducible k-points) on 4 vCPUs (AMD EPYC), summing to 39 s.", "Together these used 10 vCPU-minutes."]}}